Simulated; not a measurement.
{"formula": "BaPtZn2Sn", "space_group": "I4mm", "property": "orbital make-up of the electronic states", "method": {"name": "r²SCAN, with Löwdin's projections of the states", "program": "our DFT code", "known_error": "In our tests on 61 crystals, our DFT code and VASP agreed within 0.05 eV on a centre and 1 point on a share nine times in ten, but another choice of orbitals often changes a share by 10 to 60% of itself, and typically moves a centre by 0.1 eV, or by 0.3 for an early metal's d and 0.7 for a metal's p."}, "notes": ["Our DFT code projects the states on free atoms' orbitals, made orthogonal by Löwdin's method, and our own script averages over energy, so counts and shares are approximate.", "A shell's centre is the mean energy of the middle 80% of its filled states, over all its element's atoms, and its marks are the means around their 10% and 90% points. Its count includes its share of the bonds, so a formally empty shell has one too.", "In our tests against measurement (in arXiv:1505.05245 and arXiv:2007.11150), r²SCAN put the d states of Zn and Cd 1.6 to 3.2 eV too high.", "Energies are from the Fermi level, and states are counted down to −12 eV, or −17 for Ba 5p, Zn 3d, Sn 5s and Sn 5p. A shell may have gaps between its marks, so its centre is a mean and needn't be a level. Weight in a distant band can pull a mark far out, and the centre too.", "Densities of states are of both spins, and are converged to about 5%, except beside narrow peaks and in dips. Those at the Fermi level are averaged over about 0.1 eV, so beside a steep edge they take in its tail.", "The rest of the states lies in shells that aren't named, such as most elements' outer s, or in no orbital, as between the atoms. Most metals' empty p shells aren't projected on, so their neighbours' counts and shares take in part of that weight.", "The empty d shell of Ba is projected on for the shares, and not for the counts.", "The d shell of Ba is wide enough to take in part of the neighbours' states, so its weight at the Fermi level can be too high.", "These states are calculated without spin–orbit coupling, which would split Ba 5p, Pt 5d and Sn 5p."], "values": {"filled_shells": {"Ba 5p": {"electrons_per_atom": 6.0, "centre_eV": -13.45, "lower_mark_eV": -13.6, "upper_mark_eV": -12.8}, "Pt 5d": {"electrons_per_atom": 9.4, "centre_eV": -2.87, "lower_mark_eV": -4.3, "upper_mark_eV": -1.7}, "Zn 3d": {"electrons_per_atom": 10.0, "centre_eV": -7.24, "lower_mark_eV": -7.4, "upper_mark_eV": -7.0}, "Sn 5s": {"electrons_per_atom": 1.7, "centre_eV": -7.3, "lower_mark_eV": -8.8, "upper_mark_eV": -2.5}, "Sn 5p": {"electrons_per_atom": 3.7, "centre_eV": -2.38, "lower_mark_eV": -5.9, "upper_mark_eV": -0.4}}, "states_at_the_fermi_level_per_eV_per_atom": 0.42, "mean_states_per_eV_per_atom_in_ranges_from_the_fermi_level": {"−1.5 to 0 eV": 0.48, "−0.3 to 0 eV": 0.45, "0 to 0.3 eV": 0.39, "0 to 1.5 eV": 0.41}, "shares_at_the_fermi_level_percent": {"Ba 5d": 29, "Sn 5p": 28, "Pt 5d": 10, "Sn 5s": 2, "Zn 3d": 1, "the rest": 30}, "states_at_the_fermi_level_per_eV_per_atom_of_its_element": {"Ba 5d": 0.61, "Pt 5d": 0.21, "Zn 3d": 0.009, "Sn 5s": 0.035, "Sn 5p": 0.59}}, "structure": {"cell": {"a": 4.667, "c": 10.665}, "sites": [["Ba", "2a", 0, 0, 0], ["Pt", "2a", 0, 0, 0.3684], ["Zn", "4b", 0, 0.5, 0.2609], ["Sn", "2a", 0, 0, 0.6197]], "relaxed_in": "r²SCAN", "starting_structure": "a calculated one from the Open Quantum Materials Database"}, "ground_state": {"method": "r²SCAN", "program": "our DFT code", "energy_above_hull_meV_per_atom": 91, "magnetic_order": "none"}, "notes_on_the_results": {"notes": ["Within 1.5 eV of the Fermi level the density of states, per eV and atom and averaged over about 0.1 eV, is highest (0.62) at −0.70 eV. Within 1.5 eV of the Fermi level it is lowest (0.31) at the upper end of that range."]}, "run_times": {"this_property": ["Our DFT code, r²SCAN single point with density of states, 2 runs (5 atoms, 8×8×8 k-mesh, 15×15×15 k-mesh for the density of states): 53 to 68 s each on 4 vCPUs.", "Of these, the runs added for the analysis of the shells (methods run: r²SCAN) used 4.5 vCPU-minutes.", "Of these, the runs added for the analysis of the Fermi level (methods run: r²SCAN) used 3.5 vCPU-minutes.", "A calculation may also rest on runs that weren't added for it."]}}